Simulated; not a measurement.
{"material": "amorphous SiO₂/largely crystalline HfO₂ with an oxide layer of 75% Sr and 25% Nd", "family": "dipole layers between amorphous silica and largely crystalline hafnia", "design": {"dopant": "Nd", "codopant": "Sr", "share": 75}, "added_cations_1e14_per_cm2": {"Nd": 1.81, "Sr": 5.44}, "method": "Learned potentials made this structure. NEP89 quenched the two films, and PET-MAD relaxed them, and then, with every mass set to 25 u, melted the middle of the stack at 5000 K, held it at 3200 K for 4.5 ps, cooled it to 1400 K in 9 ps and then to 100 K, and relaxed it. r²SCAN in our DFT code at 500 eV (PAW, Γ point, dipole correction) then relaxed it for up to 12 steps, towards 0.12 eV/Å. Atoms tagged 0 stayed where the potentials put them, and those tagged 2 moved as one body. The undoped stacks' and crystalline oxides' values were calculated beforehand in our DFT code, with the same PAW files. A threshold shift is the vacuum step of a blank, which is the same stack with a layer of HfO₂, less this stack's. The learned potential is poor for open 4f shells, so it melted La in place of Nd, and only the DFT relaxation tells the two apart. There Nd is trivalent, with its 4f electrons held in the core, so their levels are left out of the gap.", "check_against_measurements": "This method missed its check: for six elements, differences between mean shifts were 0.32 V off, where 0.25 was allowed and predicting no change gives 0.44. That supports a large change's direction, and not its size. The other quantities are unchecked. No measured shift was compared for Nd. Measured with Sr alone, in other stacks: the most negative of five caps of unknown dose (Kirsch et al., Applied Physics Letters, 2008), whose shifts were 0.25 to 0.6 V in size (Sivasubramani et al., VLSI Symposium 2007).", "limits": "There is no silicon channel, gate metal or fixed charge, and the layer was put at the interface by hand. The potentials have no explicit long-range electrostatics. PET-MAD's energies favour large dipoles more than r²SCAN's do, so it probably exaggerates differences between layers. The slab's free faces can set its gap. The melt's height is fixed by an assumed volume for each oxide, which the added thickness mostly repeats.", "note": "This is one small glass. Its step scatters from glass to glass by 0.6 to 1.2 V, depending on the layer, so only the mean of many is a prediction. A state's shares are as our DFT code divides it among the atoms, and another division would give other shares.", "caution": "Some of these results are doubtful; see the notes after them.", "zero_of_the_shifts": "The blank only adds HfO₂ to HfO₂, which should shift nothing, yet its vacuum step lies 0.26 ± 0.05 V from that of the stack with no layer, for an unknown cause. So the zero of these shifts is unsure by about that much, and those from the blank were mostly more negative than the measured ones.", "threshold_shift_of_all_cells_V": {"mean": -0.955, "standard_error": 0.083, "cells": 128, "mean_from_the_stack_with_no_layer": -0.69}, "r2SCAN": {"vacuum_step_hafnia_less_silica_eV": -0.726, "slab_gap_eV": 4.468, "highest_filled_state_shares": {"Si": 0.0, "O": 0.95, "Hf": 0.05, "Nd": 0.0, "Sr": 0.0}, "lowest_empty_state_shares": {"Si": 0.07, "O": 0.65, "Hf": 0.15, "Nd": 0.02, "Sr": 0.12}, "threshold_shift_V": -1.126, "largest_force_left_eV_per_angstrom": 0.084, "dopants": {"Nd": {"effective_coordination_number": 5.14, "oxygen_bond_angstrom": 2.351, "share_of_its_oxygens_on_Si": 0.22, "share_of_its_oxygens_on_Hf": 0.78}, "Sr": {"effective_coordination_number": 5.29, "oxygen_bond_angstrom": 2.559, "share_of_its_oxygens_on_Si": 0.55, "share_of_its_oxygens_on_Hf": 0.45}}, "Si_O_Si_bridges": 44, "oxygens_on_one_Si": 8, "O_O_bonds": 0}, "structure_from_the_learned_potentials": {"cell_angstrom": [10.5, 10.5, 29.0], "elements": "Si Si Si O O O O O Si O O O O O O O O O Si O Si O O O Si O O O O O Si O Si O O Si Si O Si Si Si O O O Si O O O Si O O Si O Si Si O O O O O O O O Si O O O Si Si O Si Si Hf O O Hf Hf O Hf O O O O O O Hf O Hf O Hf Hf O O Hf Hf O O O O Hf O O Hf O O O O Hf Hf Hf O Hf O O O O O Hf O O O O O Hf O Hf Hf O Hf O O O Hf O Hf O O O O O Hf O O O Nd O Sr O Sr O O O Sr O O O Sr O Sr Sr Nd", "tags": "10100011001001011011010010101011010110001111011001101101000110010101100012212221222112122222121212221112112111221111212111212122111122222121112111111111111111111", "positions_angstrom": [[6.312, 7.545, 12.533], [5.356, 6.507, 5.758], [5.553, 1.578, 9.063], [4.18, 5.397, 5.597], [1.628, 4.806, 5.525], [1.114, 8.47, 7.692], [4.971, 2.431, 10.289], [5.925, 6.233, 11.668], [8.049, 5.33, 5.969], [6.78, 2.412, 8.422], [9.79, 1.45, 12.977], [6.089, 2.103, 5.906], [2.906, 4.525, 7.821], [3.34, 1.704, 12.156], [0.042, 10.028, 5.893], [1.403, 0.106, 12.229], [5.282, 7.568, 13.821], [6.75, 5.894, 5.164], [2.85, 5.593, 9.036], [10.121, 7.608, 14.238], [1.043, 8.726, 6.099], [5.373, 8.128, 9.695], [2.514, 9.02, 5.54], [9.442, 9.755, 8.226], [0.639, 1.617, 9.418], [4.476, 9.098, 7.444], [6.112, 9.031, 11.898], [7.927, 3.803, 6.478], [3.787, 9.869, 11.029], [8.487, 1.21, 6.675], [0.207, 4.599, 10.407], [4.856, 3.941, 12.343], [0.017, 8.71, 8.849], [1.457, 5.64, 9.9], [3.513, 2.834, 5.884], [10.25, 0.308, 11.95], [2.636, 0.503, 11.237], [0.571, 7.324, 5.439], [4.574, 1.642, 6.257], [4.758, 7.742, 8.278], [4.84, 2.363, 11.911], [2.125, 1.057, 9.819], [6.004, 0.16, 9.726], [9.567, 9.353, 12.324], [0.358, 5.767, 5.878], [0.684, 3.168, 9.825], [0.808, 8.995, 10.191], [5.62, 6.753, 7.34], [9.351, 6.058, 8.404], [3.462, 6.136, 12.548], [9.306, 4.935, 9.576], [4.083, 9.208, 5.863], [3.999, 5.185, 10.134], [3.726, 6.897, 14.007], [9.804, 0.37, 7.097], [9.558, 7.43, 9.179], [4.896, 7.964, 5.138], [0.142, 5.61, 7.499], [4.504, 1.344, 7.862], [10.053, 0.908, 10.43], [5.974, 1.623, 12.724], [0.369, 1.413, 7.802], [4.37, 0.25, 5.439], [4.548, 5.35, 11.622], [9.456, 5.36, 5.143], [2.555, 7.937, 14.078], [3.315, 7.041, 8.444], [5.302, 9.488, 10.564], [8.945, 8.503, 13.607], [8.207, 6.273, 7.29], [3.06, 4.377, 6.198], [7.349, 2.369, 6.886], [8.172, 5.166, 19.643], [9.924, 5.288, 23.805], [6.428, 8.095, 23.861], [9.313, 7.857, 18.44], [1.178, 9.246, 23.43], [9.926, 0.038, 23.806], [8.175, 3.995, 23.434], [8.623, 0.925, 17.915], [1.176, 7.776, 22.039], [1.174, 5.252, 21.847], [2.925, 5.288, 23.801], [2.924, 1.269, 20.211], [7.937, 3.503, 18.528], [2.926, 1.412, 22.331], [5.663, 4.076, 16.398], [8.178, 9.245, 23.434], [6.423, 2.845, 23.862], [6.425, 1.409, 22.336], [1.176, 3.996, 23.429], [8.174, 2.524, 22.048], [3.233, 0.461, 15.402], [2.927, 6.662, 22.331], [8.233, 0.08, 19.728], [4.684, 0.001, 21.848], [9.395, 8.888, 16.795], [2.927, 8.098, 23.856], [4.681, 5.252, 21.849], [4.676, 3.996, 23.432], [3.796, 2.566, 17.689], [2.695, 4.774, 18.56], [1.181, 5.745, 19.466], [8.177, 7.775, 22.045], [5.324, 3.705, 19.55], [6.521, 1.131, 20.174], [8.175, 5.249, 21.851], [3.624, 4.406, 16.757], [8.972, 0.198, 15.979], [2.943, 0.822, 17.252], [4.679, 7.776, 22.043], [9.924, 1.41, 22.334], [9.742, 6.577, 20.165], [2.092, 3.901, 15.665], [1.126, 1.477, 18.167], [6.432, 6.26, 20.178], [8.175, 10.5, 21.852], [7.516, 3.294, 16.454], [6.425, 5.286, 23.808], [9.923, 1.344, 20.199], [4.827, 6.255, 17.878], [8.008, 4.656, 15.102], [1.174, 0.001, 21.847], [1.184, 0.099, 19.688], [9.929, 8.098, 23.857], [4.556, 5.459, 19.681], [4.68, 9.246, 23.432], [1.174, 2.525, 22.04], [9.927, 2.566, 18.379], [7.531, 8.866, 19.076], [10.079, 9.361, 19.608], [9.674, 3.099, 16.508], [6.427, 6.66, 22.335], [4.677, 2.526, 22.042], [9.925, 6.661, 22.333], [6.426, 0.036, 23.81], [2.927, 0.038, 23.8], [7.452, 1.608, 15.418], [2.924, 2.848, 23.855], [5.782, 8.598, 16.55], [4.727, 1.854, 19.486], [2.908, 6.643, 20.247], [9.926, 2.848, 23.859], [10.281, 4.251, 19.383], [5.184, 8.641, 18.612], [8.09, 9.532, 14.518], [10.411, 5.273, 15.63], [7.821, 7.412, 13.044], [1.538, 1.94, 14.197], [3.982, 5.954, 15.274], [0.016, 4.813, 11.966], [0.305, 0.387, 15.544], [8.04, 3.033, 13.072], [0.577, 6.782, 17.845], [4.746, 0.332, 18.127], [8.143, 6.234, 17.939], [1.04, 7.421, 11.976], [2.284, 9.632, 18.282], [5.608, 10.398, 14.678], [1.275, 8.703, 15.945], [6.366, 6.462, 16.016]]}, "structure_after_r2SCAN": {"cell_angstrom": [10.5, 10.5, 29.0], "elements": "Si Si Si O O O O O Si O O O O O O O O O Si O Si O O O Si O O O O O Si O Si O O Si Si O Si Si Si O O O Si O O O Si O O Si O Si Si O O O O O O O O Si O O O Si Si O Si Si Hf O O Hf Hf O Hf O O O O O O Hf O Hf O Hf Hf O O Hf Hf O O O O Hf O O Hf O O O O Hf Hf Hf O Hf O O O O O Hf O O O O O Hf O Hf Hf O Hf O O O Hf O Hf O O O O O Hf O O O Nd O Sr O Sr O O O Sr O O O Sr O Sr Sr Nd", "tags": "10100011001001011011010010101011010110001111011001101101000110010101100012212221222112122222121212221112112111221111212111212122111122222121112111111111111111111", "positions_angstrom": [[6.352, 7.702, 12.537], [5.356, 6.507, 5.758], [5.536, 1.628, 9.054], [4.18, 5.397, 5.597], [1.628, 4.806, 5.525], [1.114, 8.47, 7.692], [4.95, 2.562, 10.205], [6.003, 6.334, 11.722], [8.049, 5.33, 5.969], [6.78, 2.412, 8.422], [9.857, 1.492, 13.084], [6.089, 2.103, 5.906], [2.906, 4.525, 7.821], [3.418, 1.776, 12.067], [0.042, 10.028, 5.893], [1.451, 0.213, 12.21], [5.24, 7.792, 13.726], [6.75, 5.894, 5.164], [2.884, 5.594, 9.045], [10.13, 7.82, 14.278], [1.043, 8.726, 6.099], [5.377, 8.153, 9.684], [2.514, 9.02, 5.54], [9.442, 9.755, 8.226], [0.686, 1.637, 9.401], [4.476, 9.098, 7.444], [6.244, 9.135, 11.8], [7.927, 3.803, 6.478], [3.823, 9.888, 11.024], [8.487, 1.21, 6.675], [0.251, 4.584, 10.379], [4.822, 4.049, 12.324], [0.017, 8.71, 8.849], [1.494, 5.646, 9.921], [3.513, 2.834, 5.884], [10.304, 0.4, 11.98], [2.696, 0.546, 11.217], [0.571, 7.324, 5.439], [4.574, 1.642, 6.257], [4.758, 7.742, 8.278], [4.891, 2.49, 11.826], [2.165, 1.06, 9.786], [6.002, 0.223, 9.707], [9.616, 9.436, 12.274], [0.358, 5.767, 5.878], [0.769, 3.206, 9.72], [0.812, 9.036, 10.172], [5.62, 6.753, 7.34], [9.351, 6.058, 8.404], [3.48, 6.294, 12.466], [9.333, 4.939, 9.58], [4.083, 9.208, 5.863], [4.085, 5.267, 10.109], [3.69, 7.158, 13.877], [9.804, 0.37, 7.097], [9.569, 7.426, 9.184], [4.896, 7.964, 5.138], [0.142, 5.61, 7.499], [4.504, 1.344, 7.862], [10.095, 1.023, 10.472], [6.103, 1.79, 12.543], [0.369, 1.413, 7.802], [4.37, 0.25, 5.439], [4.597, 5.477, 11.611], [9.456, 5.36, 5.143], [2.509, 8.188, 13.863], [3.315, 7.041, 8.444], [5.332, 9.531, 10.527], [8.981, 8.758, 13.659], [8.207, 6.273, 7.29], [3.06, 4.377, 6.198], [7.349, 2.369, 6.886], [8.134, 5.737, 19.392], [9.852, 5.815, 23.576], [6.355, 8.622, 23.632], [9.295, 8.431, 18.209], [1.106, 9.773, 23.201], [9.854, 0.565, 23.578], [8.103, 4.522, 23.205], [8.514, 1.435, 17.674], [1.104, 8.303, 21.81], [1.102, 5.779, 21.618], [2.853, 5.815, 23.572], [2.831, 1.725, 20.011], [7.906, 4.052, 18.289], [2.854, 1.94, 22.102], [5.576, 4.356, 16.219], [8.106, 9.772, 23.205], [6.351, 3.372, 23.633], [6.353, 1.936, 22.107], [1.103, 4.523, 23.2], [8.101, 3.052, 21.819], [3.442, 0.936, 15.104], [2.855, 7.189, 22.102], [8.149, 0.598, 19.509], [4.612, 0.528, 21.62], [9.577, 9.583, 16.68], [2.855, 8.625, 23.628], [4.609, 5.78, 21.62], [4.604, 4.523, 23.202], [3.599, 2.876, 17.447], [2.594, 5.267, 18.314], [1.132, 6.276, 19.253], [8.104, 8.302, 21.816], [5.085, 4.11, 19.214], [6.439, 1.635, 19.922], [8.103, 5.776, 21.622], [3.534, 4.709, 16.595], [9.28, 0.858, 15.755], [2.728, 1.182, 16.87], [4.606, 8.304, 21.814], [9.852, 1.937, 22.105], [9.685, 7.109, 19.927], [2.026, 4.268, 15.456], [1.042, 1.972, 18.021], [6.361, 6.749, 19.938], [8.103, 11.027, 21.622], [7.419, 3.601, 16.299], [6.353, 5.813, 23.579], [9.818, 1.878, 19.977], [4.827, 6.716, 17.694], [7.955, 5.023, 15.066], [1.102, 0.528, 21.618], [1.122, 0.576, 19.467], [9.857, 8.625, 23.628], [4.484, 5.901, 19.471], [4.608, 9.773, 23.203], [1.102, 3.052, 21.811], [9.864, 3.036, 18.217], [7.492, 9.371, 18.848], [9.974, 9.881, 19.468], [9.654, 3.242, 16.235], [6.355, 7.187, 22.106], [4.604, 3.054, 21.813], [9.853, 7.188, 22.104], [6.354, 0.563, 23.581], [2.855, 0.566, 23.571], [7.528, 2.001, 15.131], [2.852, 3.375, 23.626], [5.932, 8.916, 16.273], [4.594, 2.19, 19.19], [2.86, 7.136, 20.015], [9.854, 3.375, 23.63], [10.241, 4.799, 19.051], [5.286, 9.011, 18.311], [8.325, 9.976, 14.466], [10.338, 5.586, 15.606], [7.794, 7.661, 13.229], [1.69, 2.362, 13.918], [3.91, 6.29, 15.193], [0.027, 4.673, 11.948], [0.764, 0.873, 15.597], [8.148, 3.191, 12.971], [0.527, 7.296, 17.624], [4.57, 0.648, 17.888], [8.096, 6.804, 17.692], [0.996, 7.514, 11.955], [2.122, 10.064, 18.046], [5.765, 10.757, 14.636], [1.325, 8.945, 15.834], [6.289, 6.72, 15.87]]}, "notes_on_the_results": {"known_limit": "Where our DFT code holds a lanthanide's 4f shell in the core, it uses pslibrary's PAW files with an added f projector. That projector was set by agreement with VASP, so a repeat in VASP isn't wholly independent. "}, "run_times": ["melt and quench of 2 cells with the learned potential PET-MAD, 64 runs (161 atoms): 1,930 to 5,712 s each on 4 vCPUs (AMD EPYC, Intel Xeon).", "r²SCAN relaxation in our DFT code, 128 runs (161 atoms): 146 to 1,354 s each on 16 vCPUs (AMD EPYC, Intel Xeon).", "HSE06 single point in our DFT code, 4 runs (161 atoms): 535 to 1,103 s each on 16 vCPUs (AMD EPYC, Intel Xeon)."]}